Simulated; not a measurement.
{"formula": "Mg2ZnSe2S", "space_group": "Cmc2_1", "property": "point defect", "of": {"defect": "Er on Zn's site"}, "method": {"name": "r²SCAN supercell at one k-point, searched from several starting structures in PBEsol, corrected for its size, and set against HSE06's band edges, with the 4f electrons of Er held in the core, as many as Er³⁺ has", "program": "VASP 6.6.1, with our DFT code for the band edges and the permittivity, and pydefect 0.10.1 for the correction", "known_error": "This sort of defect wasn't checked systematically, but donors' levels deeper than 0.1 eV were 0.4 eV from measured ones on average, and anion vacancies' 0.6 eV; any level at which the 4f shell of Er gains or loses an electron is missing, and so is any charge that needs one; formation energies were 0.5 eV off for Schottky and Frenkel pairs, nearly all in halides, and a like calculation of neutral oxygen vacancies was 0.8 eV off."}, "notes": ["Charges from +1 to −3 were calculated, in a supercell of 48 atoms whose images lie 9.6 Å apart. There, at one mean-value k-point, away from Γ, VASP relaxed 22 defect structures with PBEsol, and then, with r²SCAN, the best at each charge that the defect held. A relaxation stops, often at its first step in the second functional, once it is predicted to gain under 4 meV more in the first or 8 meV in the second, and that gain is counted. One that runs out of steps may have up to 50 meV left. The size correction (after Kumagai and Oba) uses a static permittivity of 7.2 to 7.8 by axis.", "The remaining notes are on the crystal's structure and ground state.", "The gap in r²SCAN is typically 20 to 30% too narrow, by our tests."], "caution": "Some of these results are doubtful; see the notes after them.", "structure": {"cell": {"a": 12.335, "b": 7.063, "c": 6.575}, "sites": [["Mg", "8b", 0.1598, 0.1744, 0], ["Zn", "4a", 0, 0.3483, 0.4813], ["Se", "8b", 0.1596, 0.1752, 0.6086], ["S", "4a", 0, 0.3472, 0.1233]], "relaxed_in": "r²SCAN", "starting_structure": "a calculated one from the Alexandria database"}, "values": {"host_band_gap_eV": 3.53, "stable_charges": [1, 0], "further_charges_may_be_stable": true, "transition_levels": [{"charges": "+1/0", "above_valence_band_eV": 3.31, "below_conduction_band_eV": 0.23, "kind": "electron localised at the defect"}], "formation_energy_with_fermi_level_at_valence_band_top_eV": {"+1": -1.09, "0": 2.22, "-1": 5.98}, "formation_energy_with_fermi_level_in_mid_gap_eV": 0.68, "growth_for_these_energies": {"favours_the_defect": "most", "chemical_potentials_from_elements_at_0_K_eV": {"Er": -2.93, "Zn": 0.0}, "in_equilibrium_with": ["the phases into which the crystal would decompose, in its place", "elemental Zn", "solid MgSe from the Materials Project", "solid ZnSe from the Materials Project", "solid Er₂MgSe₄ from the Materials Project"]}, "unpaired_electrons_outside_4f_shells": {"+1": 0, "0": 1}, "capture_of_a_carrier": {"charge_before": 0, "captures": "hole", "zero_phonon_line_eV": 3.31, "relaxation_energy_eV": 0.8, "mean_phonon_energy_meV": 26, "huang_rhys_factor": 30.7, "classical_barrier_to_nonradiative_capture_eV": 1.95, "emission_peak_if_radiative_eV": 2.5, "emission_width_at_300_K_eV": 0.5}}, "ground_state": {"method": "r²SCAN", "program": "our DFT code", "energy_above_hull_meV_per_atom": 30, "magnetic_order": "none"}, "notes_on_the_results": {"notes": ["Aligned by the mean electrostatic potential, HSE06's valence-band top lies 0.38 eV below r²SCAN's, and its conduction-band bottom 0.04 eV above r²SCAN's, whose gap is 3.12 eV with the supercell's settings. Unless it is said below, a deep level stays put while those edges move, so its depth changes by that edge's shift.", "At the level (+1/0) the electron is localised on a single Er (one with 2 S and 2 Se neighbours). Its energy is taken from the orbital that it fills, in the distorted cell with that orbital empty, since r²SCAN would spread it out, and moves with the conduction-band bottom from r²SCAN to HSE06. It isn't known whether the defect can turn negative, since no starting structure put a second electron into the first one's distortion.", "At a charge of +1, it has 2 S at 2.57 Å and 2 Se at 2.67 Å, where Zn had 2 S at 2.35 Å and 2 Se at 2.46 Å. At a charge of 0 the defect has the localised electron. 58% of its orbital is on one Er. The Er's 2 bonds to S, of 2.57 Å, lengthen by 0.01 Å, and its 2 bonds to Se, of 2.67 Å, lengthen by between 0.01 and 0.14 Å. The Er moves 0.33 Å relative to those neighbours.", "At a charge of −1 it or the atoms near it can rearrange, but the best such structure that was found misses being stable by 0.23 eV where it comes nearest: it has 2 S at 2.61 Å, 2 Se at 2.71 Å and 1 Zn at 2.78 Å, where Zn had 2 S at 2.35 Å and 2 Se at 2.46 Å, and lies 0.3 Å off the site, and one Zn atom has moved 1.3 Å towards the defect's site.", "These energies put the crystal 30 meV per atom above its competing phases of other formulas, so it is taken as level with them, which narrows the chemical potentials' range or fixes them.", "At a charge of 0 the defect can capture a hole from the valence-band top, which frees 3.31 eV. The atoms then move, by 6.0 amu^½ Å in mass-weighted distance, and give 0.80 eV to phonons, so the emission peaks at 2.50 eV. Of that relaxation, 0.13 eV is the correction for the cell's size, mostly for the ions' polarisation beyond it. The motion and its forces are only those within the cell. By the forces that set off that motion, the phonons' mean energy is 26 meV, and so the Huang–Rhys factor is 31. That makes the band 0.34 eV wide at half its height in the cold, and 0.50 eV at 300 K. The two states' parabolas cross 2.0 eV up, which is the classical barrier to capture without light. Any error in HSE06's gap passes into these energies. Stiff modes rule the phonons' mean energy, so the Huang–Rhys factor is a lower bound. This isn't the light of a transition within Er's own d or f shells, which wasn't calculated. In our tests in GaN, this method's emission peaks were 0.15 to 0.9 eV too low.", "At a charge of −3 at least one starting structure didn't settle, or rearranged the whole cell, and is left out. The 4f electrons of Er are held in the core, so any band edge, level or trapping that they would bring is left out.", "With the Fermi level at the valence-band top, the formation energy is 10.29 eV at a charge of −2 and 15.01 eV at −3. By these runs those charges are never stable, and in a larger cell the defect may not keep them.", "With the Fermi level less than 1.09 eV above the valence-band top its energy is below zero, so it would form until it had pushed the Fermi level back.", "Only the nearest neighbours are listed, so longer bonds may be left out. HSE06 often makes so wide a gap too narrow, by a few tenths of an eV or, in the widest, by over 2 eV, so levels may lie further from one edge or both than is given, and one just inside the true gap may be missed. The edges' error also passes into the formation energies of charged states, and of those with a shallow or localised carrier."]}, "run_times": {"this_property": ["Our DFT code, r²SCAN single point (12 atoms, 36 k-points): 10 s on 4 vCPUs (AMD EPYC).", "Our DFT code, HSE06 single point (12 atoms, 3×3×3 k-mesh): 38 s on 16 vCPUs (AMD EPYC).", "Our DFT code, r²SCAN single point with band energies (12 atoms, 64 k-points, bands at 4 k-points): 14 s on 4 vCPUs (AMD EPYC).", "Our DFT code, r²SCAN DFPT Γ-point phonons, permittivity and Born charges with their ground state (12 atoms, 36 k-points, further k-points of its own for the field's response): 40 s on 16 vCPUs (AMD EPYC).", "pydefect, finite-size charge corrections, 28 runs: 2 to 5 s each on 4 vCPUs (AMD EPYC), summing to 80 s.", "Its runs, timed or not, include those on the perfect crystal, and any on an element, but not those behind its hull of competing phases."]}}